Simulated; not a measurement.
{"formula": "LaNiBN", "space_group": "P4/nmm", "property": "surface energy and work function", "of": {"face": "(0 0 1)", "termination": "N, with La at 0.09 Å beneath it as cut"}, "method": {"name": "r²SCAN on a slab", "program": "dft", "known_error": "In our r²SCAN tests, work functions were 0.2 eV too low on average and up to 0.7 (37 faces of 16 crystals), and five elements' mean surface energies within 21% of measurement; compounds' are untested."}, "notes": ["The surface stress is rough: in our test on one face of a metal, it went from 0.8 to 1.9 N/m with the mesh and the thickness.", "The cut breaks 28.7 La–La (3.73 Å) and 14.3 La–N (2.54 Å) bonds per nm², for the two new faces together.", "The slab is bare and stoichiometric. A learned potential (PET-OMat) chose its cut and starting positions, from which r²SCAN relaxed it. A reconstruction may have been missed, and no other thickness was tried."], "structure": {"origin_choice": 2, "cell": {"a": 3.736, "c": 7.437}, "sites": [["La", "2c", 0.25, 0.25, 0.3231], ["Ni", "2a", 0.75, 0.25, 0], ["B", "2c", 0.25, 0.25, 0.8589], ["N", "2c", 0.25, 0.25, 0.6645]], "relaxed_in": "r²SCAN", "starting_structure": "a calculated one from the Materials Project", "slab": {"atoms": 16, "thickness_A": 14.9, "surface_cell": {"a": 3.74, "b": 3.74, "gamma": 90.0}}}, "values": {"surface_energy_J_per_m2": 0.97, "work_function_eV": 2.11, "tensile_surface_stress_averaged_over_directions_N_per_m": 3.7, "outer_atoms_move_out_from_slab_middle_A": {"N": 0.04}}, "ground_state": {"method": "r²SCAN", "program": "dft", "energy_above_hull_meV_per_atom": 4, "magnetic_order": "none"}, "run_times": {"this_property": ["The learned potential PET-OMat, first guess at the structure, which DFT may not use (8 atoms): 8 s on 4 vCPUs (AMD EPYC).", "The learned potential PET-OMat, screening and relaxations of candidate slabs, 3 runs (at most 112 atoms): from 44 s (1 face) to 5.0 min (13 faces) on 16 vCPUs (AMD EPYC), summing to 6.6 min.", "r²SCAN relaxation in a fixed cell, 4 runs (cell with vacuum): from 13 s (16 atoms, 100 k-points, 5 steps) to 96 s (64 atoms, 21 k-points, 6 steps) on 16 vCPUs, summing to 2.8 min.", "r²SCAN single point, 4 runs: from 19 s (8 atoms, 2,025 k-points) to 59 s (8 atoms, 2,200 k-points) on 4 vCPUs (AMD EPYC), summing to 2.3 min.", "r²SCAN single point, 4 runs: from 21 s (24 atoms, 120 k-points, cell with vacuum) to 63 s (64 atoms, 44 k-points, cell with vacuum) on 16 vCPUs (AMD EPYC), summing to 2.8 min.", "Together these used 3.4 vCPU-hours.", "These runs were for 4 cuts of its faces together."]}}